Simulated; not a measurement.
{"formula": "Ta3SeIBr6", "space_group": "P3m1", "property": "spin–orbit splittings at the band edges", "method": {"name": "r²SCAN with spin–orbit coupling", "program": "dft", "known_error": "In our tests on 11 semiconductors with no atom heavier than tellurium, r²SCAN's split-off energies were typically 5% under the measured ones (in Carrier and Wei, arXiv:cond-mat/0403409), while its gaps are usually too narrow, and its spin splittings have had only one test against measurement (Sakano et al., arXiv:1205.3005)."}, "notes": ["The bands, and so the gap, were made self-consistent with spin–orbit coupling, with no atom moved.", "Coordinates of k are in the reciprocal axes of the conventional cell."], "caution": "The crystal's structure or ground state is in some doubt; see the notes after the results.", "values": {"r²SCAN_gap_without_the_coupling_eV": 0.95, "r²SCAN_gap_with_the_coupling_eV": 0.95, "valence_top_at": "near k = (0.42, 0, 0.08)", "conduction_bottom_at": "near k = (0.42, 0, 0)", "valence_spin_splitting_meV": 21, "valence_spin_splitting_coefficient_α_eV_Å": 0.1, "conduction_spin_splitting_meV": 18, "conduction_spin_splitting_coefficient_α_eV_Å": 0.11}, "structure": {"cell": {"a": 7.191, "c": 6.487}, "sites": [["Ta", "3d", 0.133, 0.867, 0], ["Se", "1a", 0, 0, 0.294], ["I", "1b", "1/3", "2/3", 0.753], ["Br", "3d", 0.501, 0.499, 0.2149], ["Br", "3d", 0.8322, 0.1678, 0.7409]], "relaxed_in": "r²SCAN+rVV10", "starting_structure": "a calculated one, made by putting other elements into a structure from the Materials Project or the Crystallography Open Database and relaxing it with the learned potential PET-OMat"}, "ground_state": {"method": "r²SCAN+rVV10", "program": "dft", "energy_above_hull_meV_per_atom": 2, "magnetic_order": "none"}, "notes_on_the_results": {"notes": ["Without the coupling, neither edge is a threefold level that lies clear of the other bands, so no split-off energy is given.", "Spins at the valence edge: the band's two branches lie 21 meV apart. The edge lies 0.116 Å⁻¹ from M, where time reversal makes them meet, and 8.1 meV higher than the band there. Near M they part by 2αk, with a linear coefficient α of 0.10 eV Å along [2 1 −3], 0.05 along [0 1 0], and next to nothing at right angles to both. The spins mix Rashba's pattern with Dresselhaus's. Their component along any one axis makes up at most 80% of their squared length, with each direction of k weighted by its splitting squared. The points that are equivalent to it, or nearly, have other axes, and over them all the share is 40%. Rashba's pattern makes up 16% of the spins' squared length, with the same weights.", "Spins at the conduction edge: the band's two branches lie 18 meV apart. The edge lies 0.084 Å⁻¹ from M, where time reversal makes them meet, and 3.8 meV lower than the band there. Near M they part by 2αk, with a linear coefficient α of 0.11 eV Å roughly along [2 1 0] and next to nothing across it. The spins keep mostly to one axis, along [0 1 0]. Their component along it makes up 98% of their squared length, with each direction of k weighted by its splitting squared. The points that are equivalent to it, or nearly, have other axes, and over them all the share is 50%. Rashba's pattern makes up 64% of the spins' squared length, with the same weights.", "The remaining notes are on the crystal's structure and ground state.", "At its size, the gap in r²SCAN+rVV10 is typically 20 to 40% too narrow, by our tests, and can be under half the real one."]}, "run_times": {"this_property": ["r²SCAN single point, 2 runs (11 atoms): 23 s (48 k-points) and 26 s (162 k-points) on 4 vCPUs (Intel Xeon).", "r²SCAN single point with band energies (11 atoms, 5×5×5 k-mesh, bands at 75 k-points): 18 s on 16 vCPUs (Intel Xeon).", "r²SCAN single point with band energies (11 atoms, 5×5×5 k-mesh, bands at 26 k-points): 33 s on 4 vCPUs (Intel Xeon).", "r²SCAN+SOC single point with band energies (11 atoms, 80 k-points, with a search for the band edges over many further k-points): 53 s on 16 vCPUs (Intel Xeon).", "Together these used 24 vCPU-minutes."]}}